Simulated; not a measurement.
{"formula": "CdIn2GeN4", "space_group": "I-42m", "property": "Seebeck coefficient against doping and temperature", "of": {"carriers": "holes"}, "method": {"name": "Boltzmann equation at a constant relaxation time, on HSE06's bands with spin–orbit coupling, as our own script fitted them to its levels and r²SCAN's", "program": "The DFT code and BoltzTraP2 26.3.1", "known_error": "In our tests on 16 doped crystals with gaps under 1 eV in r²SCAN, it missed 66 measured coefficients by 20 μV/K in the median, and nine in ten by under 70."}, "notes": ["BoltzTraP2 interpolated the bands from 215 k-points that symmetry leaves distinct, and misses further points near the edges by about 1 meV.", "Each mass is that of one parabolic band with as many holes and the same conductivity or Seebeck coefficient.", "The values without an axis are for grains of all orientations side by side.", "While one sign of carrier conducts, the coefficient depends on how the relaxation time changes with energy, and not on its length. The second set of values has scattering in proportion to the density of states, which in doped crystals missed measurements by more, nearly always falling short, and sometimes had the wrong sign.", "Doping only moves the Fermi level in the static crystal's bands, which is crude at 10²¹ per cm³. Phonon drag and polarons are left out, and whether the crystal can be so doped or so heated isn't calculated."], "caution": "Some of these results are doubtful; see the notes after them.", "structure": {"cell": {"a": 4.97, "c": 9.271}, "sites": [["Cd", "2a", 0, 0, 0], ["In", "4d", 0, 0.5, 0.25], ["Ge", "2b", 0, 0, 0.5], ["N", "8i", 0.2158, 0.2158, 0.3821]], "relaxed_in": "r²SCAN", "starting_structure": "a calculated one from the Alexandria database"}, "values": {"net_doping_per_cm3": [1e+18, 1e+19, 1e+20, 1e+21], "seebeck_coefficient_microvolt_per_K": {"300 K": [581, 390, 239, 130], "600 K": [760, 562, 369, 192], "900 K": [786, 616, 419, 226]}, "seebeck_coefficient_with_scattering_by_density_of_states_microvolt_per_K": {"300 K": [412, 220, 69, 30], "600 K": [590, 393, 206, 82], "900 K": [-355, 462, 300, 140]}, "seebeck_coefficient_by_axis_microvolt_per_K": {"a": {"300 K": [628, 434, 262, 134], "600 K": [772, 574, 379, 196], "900 K": [793, 620, 423, 228]}, "c": {"300 K": [528, 339, 202, 120], "600 K": [735, 537, 347, 183], "900 K": [772, 606, 409, 222]}}, "conductivity_over_relaxation_time_1e18_per_ohm_m_s": {"300 K": [0.032, 0.32, 2.8, 23], "600 K": [0.022, 0.22, 2.1, 19], "900 K": [0.017, 0.17, 1.7, 16]}, "conductivity_over_relaxation_time_by_axis_1e18_per_ohm_m_s": {"a": {"300 K": [0.026, 0.26, 2.6, 23], "600 K": [0.022, 0.22, 2.1, 20], "900 K": [0.018, 0.18, 1.8, 17]}, "c": {"300 K": [0.045, 0.43, 3.2, 21], "600 K": [0.022, 0.22, 2.1, 17], "900 K": [0.016, 0.16, 1.6, 14]}}, "undoped_seebeck_coefficient_microvolt_per_K": {"900 K": -507}, "undoped_seebeck_coefficient_with_scattering_by_density_of_states_microvolt_per_K": {"900 K": -584}, "undoped_seebeck_coefficient_by_axis_microvolt_per_K": {"a": {"900 K": -498}, "c": {"900 K": -523}}, "undoped_conductivity_over_relaxation_time_1e18_per_ohm_m_s": {"900 K": 0.008}, "undoped_conductivity_over_relaxation_time_by_axis_1e18_per_ohm_m_s": {"a": {"900 K": 0.0078}, "c": {"900 K": 0.0085}}, "undoped_carriers_of_each_sign_per_cm3": {"900 K": 3.8e+16}, "fermi_level_below_the_valence_band_top_eV": {"300 K": [-0.09, -0.03, 0.04, 0.13], "600 K": [-0.29, -0.17, -0.05, 0.09], "900 K": [-0.51, -0.33, -0.15, 0.04]}, "conductivity_mass_in_electron_masses": {"300 K": [0.87, 0.89, 1.0, 1.3], "600 K": [1.3, 1.3, 1.3, 1.5], "900 K": [1.6, 1.6, 1.7, 1.8]}, "seebeck_mass_in_electron_masses": {"300 K": [2.0, 2.1, 2.9, 5.0], "600 K": [3.9, 4.0, 4.1, 4.5], "900 K": [4.0, 4.0, 4.0, 4.0]}, "highest_power_factor_over_relaxation_time_1e10_W_per_m_K2_s": {"300 K": 38, "600 K": 70, "900 K": 81}, "doping_at_that_power_factor_per_cm3": {"300 K": 1e+21, "600 K": 1e+21, "900 K": 1e+21}, "seebeck_coefficient_at_that_power_factor_microvolt_per_K": {"300 K": 130, "600 K": 192, "900 K": 226}, "gap_of_these_bands_eV": 1.16}, "ground_state": {"method": "r²SCAN", "program": "dft", "energy_above_hull_meV_per_atom": 13, "magnetic_order": "none"}, "notes_on_the_results": {"notes": ["The bands are r²SCAN's, corrected by a fit to HSE06's own levels at 42 k-points. Near the edges the fit misses a point that is left out of it by about 3 meV, on average.", "The bands have a gap of 1.16 eV, against a gap of 0.45 eV in r²SCAN with spin–orbit coupling.", "Within 0.3 eV of their top, the valence bands have maxima at Γ (one valley), at a point near k = (0.57, 0, 0) (4 valleys, in one spin–orbit branch, 0.11 eV lower), at a point near k = (0.57, 0, 0) (4 valleys, in one spin–orbit branch, 0.13 eV lower) and at Γ (one valley, shared by 2 bands, 0.16 eV lower). Here k is in the reciprocal axes of the conventional cell. Valleys with a barrier of under 15 meV between them count as one. Where the coupling parts the spins, a valley that is named for a point may lie beside it.", "The undoped crystal's own electrons and holes change the coefficient by 10 μV/K or more up to 10¹⁸ per cm³ at 900 K, and the second set's often at heavier doping and lower temperature too. Those values hang on the gap, and on giving electrons and holes the same relaxation time.", "The undoped values hang on the gap, and the coefficient above all on the assumption that electrons and holes have the same relaxation time. At 900 K they hold only for a perfect crystal, since a real one's defects can outnumber so few carriers. At 300 and 600 K the gap is too wide for the sums to give them.", "The highest power factor is sought among the dopings of 10¹⁷ to 10²¹ per cm³ that give the coefficient the carriers' own sign, and leave the Fermi level within 0.5 eV of the gap. At 300, 600 and 900 K it is still rising at one of those limits.", "The remaining notes are on the crystal's structure and ground state.", "In r²SCAN, a gap as narrow as this crystal's is often half the real one, or less."]}, "run_times": {"this_property": ["r²SCAN+SOC single point with band energies, 4 runs (8 atoms, 144 k-points): from 6 s (bands at 32 k-points) to 20 s (bands at 136 k-points) on 16 vCPUs (AMD EPYC), summing to 48 s.", "r²SCAN+SOC single point with band energies, 3 runs (8 atoms, 144 k-points): from 16 s (bands at 12 k-points) to 41 s (bands at 4 k-points) on 4 vCPUs (Intel Xeon), summing to 76 s.", "Gaussian-process model of a hybrid's correction to the bands, 3 runs: 1 s each on 4 vCPUs (Intel Xeon), summing to 3 s.", "HSE06+SOC single point with band energies, 2 runs (8 atoms, 75 k-points, light settings): 46 s (bands at 18 k-points) and 56 s (bands at 12 k-points) on 16 vCPUs (AMD EPYC).", "BoltzTraP2, band interpolation and Boltzmann transport (8 atoms, 10 bands, 215 irreducible k-points): 17 s on 4 vCPUs (Intel Xeon).", "BoltzTraP2, band interpolation and search for valleys (8 atoms, 10 bands, 215 irreducible k-points): 17 s on 4 vCPUs (Intel Xeon).", "Together these used 48 vCPU-minutes."]}}